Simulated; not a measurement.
{"formula": "IrSe2", "space_group": "Pnma", "property": "the gap and the moments in a hybrid functional", "method": {"name": "a hybrid functional, starting from the crystal as relaxed in r²SCAN", "program": "dft", "settings": {"hybrid": "r2SCANh"}, "run_in": "r²SCANh", "as_run": ["The DFT code calculated the crystal as relaxed in r²SCAN, with no atom moved, in r²SCANh, which has 10% exact exchange at every range, with the rest of exchange and correlation from r²SCAN."], "in_general": "Bands and any moments are made self-consistent in the hybrid from the ground state's magnetic order, with atoms held and without spin–orbit coupling. The less a crystal screens, the more exact exchange it needs. In our tests against 125 nonmagnetic solids' measured gaps, HSE06 was mostly nearer where PBE0 gave under 5 eV, which averaged 0.5 too wide. PBE0 was nearer above. Beyond 6.5 eV both fell short. The DFT code gives the levels and the moments, and our own scripts find the band edges among them.", "caveats": ["Those differ slightly, which adds to the error of any difference between the runs, and can by itself fail a check."]}, "notes": ["The DFT code calculated the crystal as relaxed in r²SCAN, with no atom moved, in r²SCANh, which has 10% exact exchange at every range, with the rest of exchange and correlation from r²SCAN."], "structure": {"cell": {"a": 21.147, "b": 3.762, "c": 5.98}, "sites": [["Ir", "4c", 0.0764, 0.25, 0.0692], ["Ir", "4c", 0.3048, 0.25, 0.057], ["Se", "4c", 0.1223, 0.25, 0.4501], ["Se", "4c", 0.2617, 0.25, 0.6814], ["Se", "4c", 0.3614, 0.25, 0.4264], ["Se", "4c", 0.491, 0.25, 0.7236]], "relaxed_in": "r²SCAN", "starting_structure": "a measured one from the Crystallography Open Database"}, "values": {"band_gap_by_r²SCANh_in_eV": 0.7}, "notes_on_the_results": {"notes": ["Band gap (r²SCANh): 0.70 eV, indirect, from a point near k = (0, 0.14, 0) to the zone-boundary point k = (0, 0.5, 0.5). The least direct gap is 1.04 eV, at a point near k = (0, 0, 0.12). r²SCAN's own gap is 0.24 eV, and its least direct gap is 0.63 eV. Here k is in the reciprocal axes of the conventional cell."]}, "run_times": {"this_calculation": ["r²SCANh single point (24 atoms, 42 k-points): 33 s on 32 vCPUs (AMD EPYC).", "r²SCANh single point with band energies, 3 runs (24 atoms, 42 k-points): from 69 s (bands at 8 k-points) to 80 s (bands at 7 k-points) on 32 vCPUs (AMD EPYC), summing to 3.8 min.", "r²SCANh single point (24 atoms, 42 k-points): 4.8 min on 32 vCPUs (Intel Xeon).", "Together these used 4.9 vCPU-hours."]}}